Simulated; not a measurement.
{"formula": "Sc4Ni3Ru", "space_group": "P4/mmm", "property": "Mössbauer parameters", "of": {"nucleus": "99Ru"}, "method": {"name": "r²SCAN", "program": "dft", "known_error": "In our tests its isomer shifts missed 11 measured ones by 0.06 mm/s on average, of a range of 1.9."}, "notes": ["The parameters are for atoms at rest. Velocities are for the γ ray of 89.4 keV. The coupling is eQVzz, for the excited level's tabulated quadrupole moment Q of +231 mb (Stone, IAEA, INDC(NDS)-0833, 2021).", "The isomer shift is against Ru metal, from the density at the nucleus by a straight line that is fitted to the measured shifts of 11 sites. Four of those are complex ions, which we calculated in salts of our own choice. We haven't compared this nucleus's calculated couplings with measured ones."], "values": {"sites": {"Ru": {"isomer_shift_mm_per_s": -0.03, "quadrupole_coupling_mm_per_s": 0.38, "Vzz_1e21_V_per_m2": 4.93, "asymmetry": 0, "Vzz_axis": "along c"}}}, "structure": {"cell": {"a": 3.178, "c": 12.494}, "sites": [["Sc", "2g", 0, 0, 0.1241], ["Sc", "2g", 0, 0, 0.3753], ["Ni", "1c", 0.5, 0.5, 0], ["Ni", "2h", 0.5, 0.5, 0.2463], ["Ru", "1d", 0.5, 0.5, 0.5]], "relaxed_in": "r²SCAN", "starting_structure": "a calculated one from the Alexandria database"}, "ground_state": {"method": "r²SCAN", "program": "dft", "energy_above_hull_meV_per_atom": 6, "magnetic_order": "none"}, "notes_on_the_results": {"notes": ["By Löwdin's projections, Ru's d orbitals hold 7.62 electrons, and dxy + dx²−y² − (dxz + dyz)/2 − dz² is −0.04, with z along the axis of Vzz. These counts move charge from anions to cations, so they compare only between sites with like neighbours, and to about 0.03 electron. A positive imbalance makes Vzz more positive, but uneven p orbitals, which aren't counted, often outweigh it."]}, "run_times": {"this_property": ["r²SCAN single point with electric field gradients (8 atoms, 3,240 k-points): 17 s on 16 vCPUs (AMD EPYC).", "r²SCAN single point with electric field gradients (8 atoms, 1,452 k-points): 27 s on 4 vCPUs (AMD EPYC).", "r²SCAN single point (8 atoms, 676 k-points): 25 s on 4 vCPUs (AMD EPYC).", "Together these used 8.0 vCPU-minutes."]}}